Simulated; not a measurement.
{"molecule": "CoOBr2", "what": "The cross section and rate for the ionisation of dibromooxocobalt by electrons, with its polarisability, in the gas", "formula": "Br2CoO", "about": "Each species is calculated as one molecule in vacuum, in its lowest form found. Molecules are chosen to fill series, and some have never been made.", "series": ["The ions of MOBr2, in the gas", "The ions of Co(O)X2, in the gas", "The ions of CoOBrₙ, in the gas"], "method": {"structure": "The lowest form found of the neutral, a quartet, from starts that the learned potential OrbMol-v2 proposed. It was relaxed in ωB97X-D3(BJ), in PySCF.", "cross_section": "The binary-encounter-Bethe (BEB) model of Kim and Rudd (Phys. Rev. A 50, 3954), a formula with no fitted constant, on the binding and kinetic energies of Hartree–Fock orbitals from PySCF 2.15.1. Those are in def2-TZVP. The level with the largest share (90%) of the orbital that ωB97X-D3(BJ)'s ion lacks is moved to ωB97M-V's vertical ionisation energy, as is any that lies above that, and the others keep Hartree–Fock's energies, which are often too deep. The rates depend strongly on those levels, so they're rougher than the peak. It's the total over all the ions that a collision gives, but leaves out excitation followed by autoionisation. Orbitals of like energies are listed together. Atoms beyond Ne have that basis uncontracted, and SBKJC core potentials, after Huo and Kim (Chem. Phys. Lett. 319, 576). Ionisation from those cores is left out.", "on_G₀W₀'s_levels": "The same sum, on ωB97X-D3(BJ)'s orbitals in that basis, with their binding energies from PySCF's G₀W₀ (density-fitted, by analytic continuation), and with no level moved. Each estimates a band of the photoelectron spectrum, without spin–orbit coupling, though beyond about 20 eV a real band often breaks up into satellites. Levels that DFT puts deeper than 40 eV only keep DFT's energies, and are marked so. A level's make-up is Löwdin's, in the free atoms' orbitals. Each spin has levels of its own, which only roughly stand for the ion's multiplets.", "dipole_and_polarisability": "ωB97M-V without its VV10 term, in PySCF, with all electrons in x2c-TZVPPall and diffuse functions. The polarisability is the electronic part alone, from the dipole in small static fields."}, "checks_against_measurements": ["On 1 measured peak cross section of a transition metal's compound, BEB on Hartree–Fock's levels is off by 0.30 Å² (2.0%), but that is too few to judge. BEB on G₀W₀'s levels is off by 9.7%.", "The rates, and the cross sections away from the peak, aren't checked.", "On 23 measured first photoelectron bands of transition metals' compounds (mostly closed shells), G₀W₀ is off by a mean of 0.25 eV (2.6%) and at most 0.7 eV, which passes the limit of 5% that was set beforehand. Their deeper levels aren't checked.", "On 16 measured polarisabilities (of hydrides, halides, three metallocenes and OsO4), ωB97M-V is off by a mean of 0.31 Å³ (3.6%), which passes the limit of 6% that was set beforehand, as do its trends. It had no case like this one, so this counts as unchecked."], "doubts": ["Some of these results are doubtful; see the notes after them."], "vertical_ionisation_energy_eV": {"ωB97M-V": 10.74, "PBE0-D3(BJ)": 10.63, "r²SCAN-D4": 10.26, "B2GP-PLYP-D3(BJ)": 10.96, "CCSD(T)": 10.93}, "Hartree–Fock_orbitals_[binding_eV,kinetic_eV,electrons]": [[11.0, 31.3, 1], [11.2, 22.5, 1, "moved to the ionisation energy"], [11.4, 22.5, 1], [11.7, 19.1, 4], [11.9, 18.1, 1], [12.0, 27.2, 1], [12.6, 21.5, 1], [13.6, 27.6, 2], [17.6, 164.6, 1], [17.8, 188.9, 1], [18.0, 96.7, 1], [18.3, 65.0, 1], [19.6, 133.3, 1], [21.1, 205.5, 1], [21.6, 202.5, 1], [22.0, 91.1, 1], [23.0, 226.6, 1], [23.8, 157.7, 1], [24.0, 203.3, 1], [27.8, 17.3, 1], [27.9, 15.0, 2], [28.2, 21.3, 1], [37.7, 86.0, 1], [38.6, 88.2, 1], [80.8, 113.8, 3], [90.8, 116.6, 3], [124.8, 60.2, 1], [133.3, 61.1, 1], [564.9, 794.6, 2]], "BEB_cross_section_Å²": {"12 eV": 0.251, "15 eV": 2.02, "20 eV": 4.68, "30 eV": 8.06, "50 eV": 10.7, "70 eV": 11.2, "100 eV": 10.9, "200 eV": 8.71, "500 eV": 5.27, "1000 eV": 3.26}, "its_peak": {"eV": 71, "Å²": 11.2}, "BEB_rate_coefficient_for_Maxwellian_electrons_m³_per_s": {"kT = 2 eV": {"value": 2.6e-16, "with_the_methods'_highest_and_lowest_ionisation_energies": [2.6e-16, 2.8e-16]}, "kT = 3 eV": {"value": 2.4e-15, "with_the_methods'_highest_and_lowest_ionisation_energies": [2.4e-15, 2.5e-15]}, "kT = 5 eV": {"value": 1.6e-14, "with_the_methods'_highest_and_lowest_ionisation_energies": [1.6e-14, 1.7e-14]}, "kT = 10 eV": {"value": 8.2e-14, "with_the_methods'_highest_and_lowest_ionisation_energies": [8.2e-14, 8.3e-14]}}, "on_G₀W₀'s_levels": {"G₀W₀_levels_[binding_eV,kinetic_eV,electrons,make-up]": [[10.7, 31.6, 1, "88% Br 4p"], [10.9, 27.1, 1, "98% Br 4p"], [11.1, 33.2, 1, "96% Br 4p"], [11.1, 60.7, 1, "73% Br 4p"], [11.3, 20.2, 1, "95% Br 4p"], [11.4, 33.3, 2, "88% Br 4p"], [11.6, 25.0, 2, "89% Br 4p"], [11.8, 106.4, 1, "40% Co 3d, 38% Br 4p"], [12.3, 25.5, 1, "85% Br 4p"], [12.8, 78.7, 1, "46% Br 4p, 24% Co 3d"], [12.9, 112.0, 1, "68% O 2p, 23% Co 3d"], [13.3, 104.3, 1, "59% O 2p, 40% Co 3d"], [13.6, 86.2, 1, "60% O 2p, 24% Br 4p"], [13.8, 120.9, 2, "56% Co 3d, 24% Br 4p"], [14.7, 165.4, 1, "75% Co 3d, 21% Br 4p"], [14.9, 113.4, 1, "59% O 2p, 33% Co 3d"], [15.0, 213.2, 1, "96% Co 3d"], [16.0, 140.9, 1, "50% Co 3d, 41% O 2p"], [16.1, 173.2, 1, "74% Co 3d, 26% O 2p"], [16.5, 168.8, 1, "74% Co 3d, 23% O 2p"], [24.4, 15.6, 4, "93% Br 4s"], [29.0, 85.2, 1, "87% O 2s"], [30.8, 88.1, 1, "88% O 2s"], [71.6, 114.1, 3, "99% Co 3p", "DFT's"], [75.0, 115.7, 3, "100% Co 3p", "DFT's"], [109.8, 60.1, 1, "99% Co 3s", "DFT's"], [113.0, 60.7, 1, "99% Co 3s", "DFT's"], [525.8, 793.9, 2, "100% O 1s", "DFT's"]], "BEB_cross_section_Å²": {"12 eV": 0.347, "15 eV": 2.09, "20 eV": 4.91, "30 eV": 8.56, "50 eV": 11.6, "70 eV": 12.3, "100 eV": 12.1, "200 eV": 10.0, "500 eV": 6.2, "1000 eV": 3.85}, "its_peak": {"eV": 78, "Å²": 12.4}, "BEB_rate_coefficient_for_Maxwellian_electrons_m³_per_s": {"kT = 2 eV": 2.8e-16, "kT = 3 eV": 2.5e-15, "kT = 5 eV": 1.7e-14, "kT = 10 eV": 8.7e-14}, "agreement": "Its first level, at 10.75 eV, is within 1% of ωB97M-V's vertical ionisation energy without its spin–orbit shift. Its peak is 10% above that on Hartree–Fock's levels, and its rate at kT = 3 eV is 6% above theirs."}, "in_ωB97M-V": {"dipole_moment_D": 0.67, "mean_polarisability_Å³": 12.9}, "atoms_in_ωB97X-D3(BJ)_Å": "Co 0.000 0.000 0.000; O -0.454 0.573 -1.383; Br -1.727 0.132 1.385; Br 2.118 -0.624 -0.201", "notes_on_the_results": {"doubts": ["In ωB97M-V, CoOBr2⁺ at the neutral's structure is a mixture of spins (⟨S²⟩ is 3.40, against 2.00 for a pure triplet), and no energy is corrected for that."]}, "run_times": ["ωB97X-D3(BJ) relaxations of a neutral species, with its vibrations, and its single points in four functionals and with spin–orbit coupling, and its ions at that structure, its Hartree–Fock orbitals and its dipole in small fields, in PySCF (4 atoms): 2,082 s on 4 vCPUs (Intel Xeon).", "ωB97X-D3(BJ) single points of a neutral and its cation, with the neutral's Hartree–Fock orbitals and G0W0 levels, in PySCF (4 atoms): 262 s on 4 vCPUs (AMD EPYC)."]}